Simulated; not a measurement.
{"formula": "YCoSn", "space_group": "C2/m", "property": "Mössbauer parameters", "of": {"nucleus": "119Sn"}, "method": {"name": "r²SCAN", "program": "dft", "known_error": "In our tests its isomer shifts missed 27 measured ones by 0.12 mm/s on average, and its splittings were typically a quarter off, and too large for tin(II)."}, "notes": ["The parameters are for atoms at rest. Velocities are for the γ ray of 23.87 keV. The splitting has the sign of eQVzz, for the excited level's tabulated quadrupole moment Q of −132 mb (Stone, IAEA, INDC(NDS)-0833, 2021).", "The hyperfine field rests on the calculated magnetic order, leaves out its orbital and dipolar parts, and isn't given as a value. At Sb in Pd₂MnSb it was 15% too large (Phys. Rev. C 13, OSTI 7362589).", "The isomer shift is against CaSnO₃ or SnO₂, from the density at the nucleus by a straight line that is fitted to the measured shifts of 27 sites. How well it ranks similar crystals hasn't been tested.", "Spin–orbit coupling is left out, which can move the gradients at and beside Sn. In our tests it moved some heavy elements' by next to nothing, and Bi's in Bi₂Se₃ by over half.", "The gradients are those of the magnetic state, whose order, uneven filling of the orbitals or slight distortion can give a site a gradient or an asymmetry that the structure's symmetry forbids.", "Where the asymmetry is near 1, the signs and Vzz's axis say little.", "The remaining notes are on the crystal's structure and ground state.", "r²SCAN puts the magnetic metals Cr, Fe and Co too low in energy beside many of their compounds, so one that has been made can seem unstable, most of all where that element is among its competing phases."], "caution": "The crystal's structure or ground state is in some doubt; see the notes after the results.", "structure": {"cell": {"a": 11.447, "b": 4.343, "c": 5.106, "beta": 100.51}, "sites": [["Y", "4i", 0.1291, 0, 0.3138], ["Co", "4i", 0.2076, 0, 0.855], ["Sn", "4i", 0.4035, 0, 0.2004]], "relaxed_in": "r²SCAN", "starting_structure": "a calculated one from the Alexandria database"}, "values": {"sites": {"Sn": {"isomer_shift_mm_per_s": 1.71, "quadrupole_splitting_mm_per_s": 1.55, "Vzz_1e21_V_per_m2": 16.3, "asymmetry": 0.99, "contact_hyperfine_field_T": null}}}, "ground_state": {"method": "r²SCAN", "program": "dft", "energy_above_hull_meV_per_atom": 191, "magnetic_order": "antiferromagnetic"}, "notes_on_the_results": {"notes": ["At Sn the asymmetry is so near 1 that the quadrupole splitting and Vzz have no sign.", "At Sn the calculation gives a contact hyperfine field of size 3.6 T.", "By Löwdin's projections, Sn's valence shell holds 1.38 s and 3.10 p electrons, of which the p orbital along the axis of Vzz holds 1.13 electrons, and the two across it 0.99 each on average. These counts move charge from anions to cations, so they compare only between sites with like neighbours, and to about 0.03 electron. In our tests an imbalance of under 0.2 electron followed the gradient poorly. In a few test crystals an s electron was worth about +3.6 mm/s of shift, and a p electron −0.4.", "The remaining notes are on the crystal's structure and ground state.", "Another structure of this formula, one from the Materials Project in space group Pnma, lies 125 meV per atom below the crystal.", "DFT often gives a metal weak moments that the real one lacks, so this one's may not be real."]}, "run_times": {"this_property": ["r²SCAN single point with electric field gradients, 2 runs (6 atoms, spin-polarised): 3.0 min (3,360 k-points) and 4.0 min (1,536 k-points) on 16 vCPUs.", "r²SCAN single point (6 atoms, 768 k-points, spin-polarised): 84 s on 16 vCPUs (Intel Xeon).", "Together these used 2.2 vCPU-hours."]}}